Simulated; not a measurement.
{"formula": "Na6SrCl8", "space_group": "Fm-3m", "property": "band gap", "method": {"name": "HSE06, without phonons or spin–orbit coupling, but for the values that name the coupling", "program": "dft"}, "structure": {"cell": {"a": 11.272}, "sites": [["Na", "24d", 0, 0.25, 0.25], ["Sr", "4a", 0, 0, 0], ["Cl", "8c", 0.25, 0.25, 0.25], ["Cl", "24e", 0.2511, 0, 0]], "relaxed_in": "r²SCAN+rVV10", "starting_structure": "a calculated one from the Alexandria database"}, "values": {"band_gap_eV": 6.59, "gap_type": "direct", "valence_top_at": "Γ", "conduction_bottom_at": "Γ", "least_direct_gap_eV": 6.59, "band_gap_with_spin_orbit_eV": 6.55}, "ground_state": {"method": "r²SCAN+rVV10", "program": "dft", "energy_above_hull_meV_per_atom": 44, "band_gap_eV": 5.91, "magnetic_order": "none"}, "notes_on_the_results": {"notes": ["The gap with spin–orbit coupling is HSE06's, less the 0.04 eV that the coupling takes from the gap in r²SCAN on this structure."], "on_the_method": {"known_error": "In our tests on 19 halides to which it gave over 6 eV, HSE06 was 2 eV narrower than the measured gap on average."}}, "run_times": {"this_property": ["HSE06 single point with band energies (15 atoms, 16 k-points, bands at 2 k-points): 15 s on 16 vCPUs (Intel Xeon).", "r²SCAN single point, 2 runs (15 atoms): 5 s (3×3×3 k-mesh) and 8 s (5×5×5 k-mesh) on 4 vCPUs (Intel Xeon).", "r²SCAN single point with band energies, 2 runs (15 atoms, 3×3×3 k-mesh): 6 s (bands at 2 k-points) and 9 s (bands at 20 k-points) on 4 vCPUs (Intel Xeon).", "r²SCAN+SOC single point with band energies (15 atoms, 3×3×3 k-mesh, with a search for the band edges over many further k-points): 9 s on 16 vCPUs (Intel Xeon).", "Together these used 8.3 vCPU-minutes.", "Of these, the runs added for a study of the band edges with spin–orbit coupling (methods run: r²SCAN, r²SCAN+SOC) used 4.3 vCPU-minutes.", "A calculation may also rest on runs that weren't added for it."]}}